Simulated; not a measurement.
{"formula": "Ti2Nb5Rh", "space_group": "Pbam", "property": "optical response and colour of a metal", "method": {"name": "r²SCAN", "program": "dft", "known_error": "In our tests on 21 metals, its reflectance near 633 nm missed the measured one by 4 percentage points in the median, but by 19 to 28 in copper, TiN and AuAl₂, and in an earlier test by 38 in VN."}, "notes": ["The spectrum is that of independent particles, without local fields or spin–orbit coupling. The free electrons' damping isn't calculated, but taken as 0.1 eV. The transitions between bands are smeared by 0.1 eV, and their lifetimes, which would smooth peaks and dips, are left out.", "A reflectance is a flat surface's at normal incidence, and the colour is that of its mirror reflection in daylight. They and ε are means over polarisations. The film is free-standing and has that mean ε, and the sunlight is AM1.5G. The sphere is far smaller than the wavelength, and a value for a range is a mean over photon energy.", "The lowest plasmon is taken as the first energy at which ε₁ rises through zero with an ε₂ under 2, or under 5 if that zero is sharp. The strongest peak of energy loss can lie far higher. Over 8 eV ε₁ often grazes zero, so the plasmon can be many eV wide, and another zero could have counted. Its energy hasn't been tested against measurement."], "structure": {"cell": {"a": 6.464, "b": 13.024, "c": 3.24}, "sites": [["Ti", "4g", 0.2312, 0.3811, 0], ["Nb", "2b", 0, 0, 0.5], ["Nb", "4g", 0.2408, 0.1247, 0], ["Nb", "4h", 0.0176, 0.7501, 0.5], ["Rh", "2d", 0, 0.5, 0.5]], "relaxed_in": "r²SCAN", "starting_structure": "a calculated one from the Alexandria database"}, "values": {"unscreened_plasma_energy_of_free_electrons_eV": 5.06, "least_unscreened_plasma_energy_over_polarisations_eV": 3.68, "polarisation_of_plasmon_and_onset": "along c", "lowest_plasmon_eV": 10.72, "interband_onset_eV": null, "reflectance_percent": {"450 nm": 55, "550 nm": 60, "633 nm": 64, "650 nm": 65}, "permittivity_at_633_nm": {"ε1": -8.5, "ε2": 23}, "interband_ε2": {"0.5 eV": 126, "0.75 eV": 73, "1 eV": 50, "1.25 eV": 40, "1.5 eV": 33, "2 eV": 23, "3 eV": 18, "5 eV": 13}, "plasmonic_quality_−ε1/ε2_at_633_nm": 0.37, "colour_CIELAB": {"L*": 82, "a*": 1, "b*": 5, "C*": 5}, "sunlight_absorbed_by_an_opaque_piece_percent": 32, "daylight_through_a_10_nm_film_percent": 20, "width_of_hyperbolic_range_eV": 0.0, "absorption_of_a_small_sphere_in_water_um2_per_um3": {"400 to 700 nm": 13, "700 to 1350 nm": 3.4}, "mean_interband_ε2_from_800_to_2500_nm": 58}, "ground_state": {"method": "r²SCAN", "program": "dft", "energy_above_hull_meV_per_atom": 67, "magnetic_order": "none"}, "notes_on_the_results": {"notes": ["The free electrons' plasma energy is 5.06 eV (5.3 along a, 3.7 along b and 5.9 along c). The plasmon is given for light polarised along c, where the crystal conducts best. With the transitions between bands, the lowest plasmon lies at 10.72 eV, where that polarisation's ε₁ rises through zero and ε₂, with the free electrons' part, is 1.3.", "For light polarised along c, the ε₂ of the transitions between bands is already over 1 at 0.3 eV, the lowest energy that is looked at, so no onset is given. A clear window, in which it stays under 1 just above the plasmon, is looked for only where the plasmon lies under 5 eV.", "At 633 nm, depending on the polarisation, it reflects 62% along a, 61% along b and 68% along c, a contrast of 6 points by the unrounded values.", "The absorption of a small sphere of it in water has no strong, clear peak between 0.5 and 5 eV, but rises to 36 μm² per μm³ by 5 eV. The sphere's plasmon needs ε₁ near −3.5 and a small ε₂.", "From 2.84 eV to 2.99 eV, ε₁ is negative for one polarisation and positive for another. But to count as hyperbolic it has to be larger in size than ε₂ in both, and no such range is 0.05 eV wide. Within that stretch it comes nearest at 2.92 eV, where ε is 0.29 + 19i along a, −0.89 + 19i along b and −4.1 + 16i along c."]}, "run_times": {"this_property": ["r²SCAN single point with independent-particle optics (16 atoms, 252 k-points, 126-point k-mesh for the optics, 273 bands, k·p interpolation between the k-points): 3.5 min on 16 vCPUs (Intel Xeon)."]}}